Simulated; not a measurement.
{"formula": "Rb2PtAuO4", "space_group": "Amm2", "property": "electric field gradients and quadrupole couplings", "method": {"name": "r²SCAN", "program": "dft", "known_error": "These runs use the DFT code's usual PAW data, as the ground state did."}, "notes": ["The gradients are for atoms at rest. Vzz is the tensor's principal value of largest size. A coupling is the size of eQVzz/h, for the isotope's tabulated quadrupole moment Q (Stone, IAEA, INDC(NDS)-0833, 2021). A site's number counts its element's sites in the structure's order.", "Spin–orbit coupling is left out, which can move the gradients at and beside Pt and Au. In our tests it moved some heavy elements' by next to nothing, and Bi's in Bi₂Se₃ by over half.", "The remaining notes are on the crystal's structure and ground state.", "The magnetic orders were compared without spin–orbit coupling, which is strong on Pt, and can change which is lowest.", "r²SCAN can choose the wrong magnetic order, or give one to a crystal that really has none."], "caution": "Some of these results are doubtful; see the notes after them.", "structure": {"cell": {"a": 6.051, "b": 4.756, "c": 12.113}, "sites": [["Rb", "2a", 0, 0, 0], ["Rb", "2b", 0.5, 0, 0.3953], ["Pt", "2a", 0, 0, 0.7002], ["Au", "2b", 0.5, 0, 0.6951], ["O", "4c", 0.2447, 0, 0.5906], ["O", "4c", 0.2543, 0, 0.8046]], "relaxed_in": "r²SCAN", "starting_structure": "a calculated one from the Open Quantum Materials Database"}, "values": {"sites": {"Rb1": {"Vzz_1e21_V_per_m2": -2.49, "asymmetry": 0.88, "isotope": "87Rb", "quadrupole_coupling_size_MHz": 8.03, "highest_NQR_line_MHz": 4.5}, "Rb2": {"Vzz_1e21_V_per_m2": -2.22, "asymmetry": 0.07, "isotope": "87Rb", "quadrupole_coupling_size_MHz": 7.17, "highest_NQR_line_MHz": 3.59}, "Pt": {"Vzz_1e21_V_per_m2": null}, "Au": {"Vzz_1e21_V_per_m2": -18.8, "asymmetry": 0.89, "isotope": "197Au", "quadrupole_coupling_size_MHz": 249, "highest_NQR_line_MHz": 140}, "O1": {"Vzz_1e21_V_per_m2": -12.4, "asymmetry": 0.64, "isotope": "17O", "quadrupole_coupling_size_MHz": 7.67, "highest_NQR_line_MHz": 2.15}, "O2": {"Vzz_1e21_V_per_m2": -12.6, "asymmetry": 0.67, "isotope": "17O", "quadrupole_coupling_size_MHz": 7.79, "highest_NQR_line_MHz": 2.18}}}, "ground_state": {"method": "r²SCAN", "program": "dft", "energy_above_hull_meV_per_atom": 59, "magnetic_order": "antiferromagnetic", "kind_of_order_is_decided_in_this_method": false}, "notes_on_the_results": {"notes": ["In 10²¹ V/m², Vzz comes out as +31.4 (asymmetry 0.76) at Pt. That isn't given as a value, since it's what is left of large parts that cancel, on which our codes have disagreed.", "By Löwdin's projections in the DFT code, Au's d orbitals hold 8.97 electrons, and dxy + dx²−y² − (dxz + dyz)/2 − dz² is +0.39, with z along the axis of Vzz. These counts move charge from anions to cations, so they compare only between sites with like neighbours, and to about 0.03 electron. A positive imbalance makes Vzz more positive, but uneven p orbitals, which aren't counted, often outweigh it.", "The gradient at Au is less sure than the known error says. Those of linear gold(I) were 11 to 38% too small, and those of square-planar gold(III) up to 1.9 mm/s off, most of all where the measured one is near zero.", "The gradients are those of the magnetic state, whose order, uneven filling of the orbitals or slight distortion can give a site a gradient or an asymmetry that the structure's symmetry forbids. Where it makes a site's atoms differ, the largest is given. Vzz runs from −2.22 to +0.98 at Rb2, from −12.4 to +5.8 at O1 and from −12.6 to +6.2 at O2. An NQR line leaves out the hyperfine field of that order, which would split it.", "Where the asymmetry is near 1, Vzz's sign and axis say little.", "The remaining notes are on the crystal's structure and ground state.", "The magnetic order is undecided, since the lowest states are too close to rank with confidence.", "The pattern of the opposed spins is in doubt, since the order that was lowest in rougher runs seems to lack a change of structure by which the ground state gained. The gap depends on the order: in r²SCAN and on the same k-points, another state, with a net moment of 1.0 μB per formula unit, has a gap that is 0.11 eV narrower.", "In its magnetic order, a distortion shifts atoms by up to 0.07 Å, which is averaged out in the structure that is given.", "The ground state's band edges weren't searched for again with spin–orbit coupling, so its gap with that may be too wide.", "Without a U, the gap in r²SCAN of a compound with moments on an open d shell can be several times too narrow."]}, "run_times": {"this_property": ["r²SCAN single point with electric field gradients (32 atoms, 54 k-points, spin-polarised): 11 min on 4 vCPUs (Intel Xeon).", "r²SCAN single point (32 atoms, 54 k-points, spin-polarised): 75 s on 16 vCPUs (Intel Xeon).", "Together these used 63 vCPU-minutes."]}}